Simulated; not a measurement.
{"formula": "Bi2MnS4", "space_group": "C2/m", "property": "surface energy and band edges", "of": {"face": "(0 0 1)", "terminations": ["S, with Bi at 0.60 Å beneath it as cut", "S, with Bi at 0.43 Å beneath it as cut"]}, "method": {"name": "r²SCAN on a slab, with HSE06 for the band edges that are marked so", "program": "dft", "known_error": "Magnets with a gap are untested, and on ten faces of other crystals ionisation energies were on average 0.8 eV too low in r²SCAN and 0.4 eV off in HSE06, and up to 1.7 and 1.1 too low."}, "notes": ["The slab was started in the crystal's magnetic order, and no other was tried at the face.", "The moments are sizes, for each element's outermost atoms, however deep those lie. Each is within a sphere whose radius is about 0.4 of its atom's shortest bond, so a change in that bond at the face changes the value by that alone.", "The cut breaks 4.0 Bi–S (3.03 Å) bonds per nm², for the two new faces together.", "The slab's two sides differ, so its energy and stress are their means, and any pair of numbers is in the order of the terminations.", "The slab's atoms weren't shaken in DFT, so any distortion that orders the orbitals at the face may have been missed. In our tests with a U on six faces whose ions have a choice of orbitals, shaking lowered two surface energies, by 12 and 23%.", "The slab is bare and stoichiometric. A learned potential (PET-OMat) chose its cut and starting positions, from which r²SCAN relaxed it, with its middle held. A reconstruction may have been missed.", "The remaining notes are on the crystal's structure and ground state.", "Without spin–orbit coupling, the gap in r²SCAN of a compound of Pb, Bi or Po can be far wider than the real one, as it is in PbTe and Bi₂Te₃.", "With spin–orbit coupling a gap in r²SCAN is usually too narrow, so it needn't be nearer the real one than the gap without.", "r²SCAN can choose the wrong magnetic order, or give one to a crystal that really has none."], "caution": "The crystal's structure or ground state is in some doubt; see the notes after the results.", "structure": {"cell": {"a": 12.699, "b": 3.924, "c": 14.888, "beta": 115.04}, "sites": [["Bi", "4i", 0.2189, 0, 0.3694], ["Bi", "4i", 0.3507, 0, 0.1378], ["Mn", "2a", 0, 0, 0], ["Mn", "2c", 0, 0, 0.5], ["S", "4i", 0.0096, 0, 0.1699], ["S", "4i", 0.165, 0, 0.6754], ["S", "4i", 0.3436, 0, 0.9595], ["S", "4i", 0.3954, 0, 0.5493]], "relaxed_in": "r²SCAN", "starting_structure": "a calculated one from the Open Quantum Materials Database", "slab": {"atoms": 56, "thickness_A": 27.0, "surface_cell": {"a": 6.65, "b": 7.85, "gamma": 72.8}}}, "values": {"mean_surface_energy_J_per_m2": 0.18, "ionisation_energy_eV": [4.82, 4.74], "electron_affinity_eV": [3.52, 3.43], "ionisation_energy_hse06_eV": [5.31, 5.23], "electron_affinity_hse06_eV": [3.4, 3.32], "mean_tensile_surface_stress_averaged_over_directions_N_per_m": 0.0, "outer_atoms_move_out_from_slab_middle_A": [{"S": 0.01}, {"S": 0.06}], "moment_within_spheres_of_topmost_atoms_μB": [{"Mn": 4.33}, {"Mn": 4.3}], "their_moment_within_spheres_in_the_crystal_μB": [{"Mn": 4.34}, {"Mn": 4.29}]}, "ground_state": {"method": "r²SCAN", "program": "dft", "energy_above_hull_meV_per_atom": 4, "magnetic_order": "antiferromagnetic"}, "notes_on_the_results": {"notes": ["The values leave out spin–orbit coupling, which takes the crystal's gap from 1.31 to 0.80 eV, and can move both band edges.", "The remaining notes are on the crystal's structure and ground state.", "In its magnetic order, a distortion shifts atoms by up to 0.01 Å, which is averaged out in the structure that is given.", "The ground state's band edges weren't searched for again with spin–orbit coupling, so its gap with that may be too wide."]}, "run_times": {"this_property": ["The learned potential PET-OMat, first guess at the structure, which DFT may not use (28 atoms): 7 s on 4 vCPUs (Intel Xeon).", "The learned potential PET-OMat, screening and relaxations of candidate slabs, 4 runs: from 39 s (at most 96 atoms, 1 face) to 3.5 min (at most 96 atoms, 14 faces) on 16 vCPUs, summing to 8.3 min.", "r²SCAN single point, 13 runs (spin-polarised): from 14 s (28 atoms, 24 k-points) to 2.2 min (56 atoms, 8 k-points, cell with vacuum) on 16 vCPUs, summing to 12 min.", "r²SCAN relaxation in a fixed cell, 6 runs (spin-polarised, cell with vacuum): from 56 s (28 atoms, 9 k-points, 6 steps) to 4.7 min (84 atoms, 6 k-points, 6 steps) on 16 vCPUs, summing to 20 min.", "r²SCAN single point with band energies, 4 runs (spin-polarised): from 16 s (28 atoms, 18 k-points, bands at 1 k-point) to 13 min (84 atoms, 12 k-points, bands at 17 k-points, cell with vacuum) on 16 vCPUs (Intel Xeon), summing to 22 min.", "HSE06 single point with band energies (28 atoms, 18 k-points, bands at 6 k-points, spin-polarised): 81 s on 32 vCPUs (Intel Xeon).", "HSE06 single point, 3 runs (spin-polarised, cell with vacuum): from 93 s (28 atoms, 4 k-points) to 29 min (56 atoms, 6 k-points) on 16 vCPUs (Intel Xeon), summing to 40 min.", "Together these used 28 vCPU-hours.", "These runs were for 3 cuts of its faces together."]}}